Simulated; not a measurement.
{"series": "On the (110) face of a copper(I) halide, a metal atom takes 1 hfac in exchange for the surface's halide", "what_changes": "the compound", "about": "These values are gathered from the members' own records, and the series may have further members that aren't given here. A pair of members is compared in the methods that have both. The methods disagree on it if two put it in opposite orders, each by more than any stated margin, and it's otherwise too close to tell if one is within that margin. Signs are counted likewise. A percentage is null where the mean size is within the margin. Agreement between methods doesn't show that they're right.", "quantities": [{"quantity": "the energy to take up the last ligand from its acid, in eV"}, {"quantity": "the energy for the atom to leave with its ligands, in eV"}, {"quantity": "the energy of the whole removal from this site, in eV"}, {"quantity": "the energy of the whole removal from the bulk crystal, in eV", "methods_and_checks": ["A model of a step in thermal atomic layer etching. Materials and reagents are varied systematically, so this pair needn't be a known or workable etch. Each value is the energy of its equation's right side less the left, so a large positive one is a very unfavourable step. What isn't in square brackets is a gas. Each gas is the one written molecule, though some would condense or form dimers, as those of Al and Ga do strongly. Plane-wave PAW DFT, with no zero-point terms. Learned potentials proposed the structures, r²SCAN+rVV10 converged them, and any other method is a single point on those. RPBE has no dispersion term, so can put a state that dispersion binds, as it does a large adsorbed molecule, far too high. This sort missed our check against the temperatures at which chlorosilanes and TiCl₄ begin to etch fluoride powders, which tests only an order. Over 17 cases, the energy of an atom's whole removal from one flat face in r²SCAN+rVV10 put 28 of 38 like pairs (74%) in the measured order, where the mark was 75% and chance gives 50%. Those cases rest on seven slabs, and no other ligand or sort of surface was tested. With two or more ligands on the atom, one search alone can miss a far lower form. "], "members": [{"member": "CuBr", "note": "[Cu's share of the crystal] + Hhfac → Cu(hfac) + HBr. Its own record lists a doubt.", "r²SCAN+rVV10": 2.71, "HSE06-D3(BJ)": 2.97, "rev-vdW-DF2": 2.38, "RPBE": 1.72, "ωB97M-V": 2.65}, {"member": "CuCl", "note": "[Cu's share of the crystal] + Hhfac → Cu(hfac) + HCl. Its own record lists a doubt.", "r²SCAN+rVV10": 2.52, "HSE06-D3(BJ)": 2.66, "rev-vdW-DF2": 2.18, "RPBE": 1.49, "ωB97M-V": 2.39}], "agreement": {"margin": 0.03, "all methods but RPBE": {"on_each_member's_sign": {"agree": 2, "disagree": 0}, "on_each_pair's_order": {"agree": 1, "disagree": 0}}, "all methods": {"on_each_member's_sign": {"agree": 2, "disagree": 0}, "on_each_pair's_order": {"agree": 1, "disagree": 0}}, "HSE06-D3(BJ) against r²SCAN+rVV10": {"on_each_member's_sign": {"agree": 2, "disagree": 0}, "on_each_pair's_order": {"agree": 1, "disagree": 0}, "mean_difference": 0.2, "mean_absolute_difference_as_percent_of_the_mean_size": 7.6, "mean_absolute_difference_in_changes_between_members_as_percent_of_their_mean_size": 63.2}, "rev-vdW-DF2 against r²SCAN+rVV10": {"on_each_member's_sign": {"agree": 2, "disagree": 0}, "on_each_pair's_order": {"agree": 1, "disagree": 0}, "mean_difference": -0.335, "mean_absolute_difference_as_percent_of_the_mean_size": 12.8, "mean_absolute_difference_in_changes_between_members_as_percent_of_their_mean_size": 5.3}, "ωB97M-V against r²SCAN+rVV10": {"on_each_member's_sign": {"agree": 2, "disagree": 0}, "on_each_pair's_order": {"agree": 1, "disagree": 0}, "mean_difference": -0.095, "mean_absolute_difference_as_percent_of_the_mean_size": 3.6, "mean_absolute_difference_in_changes_between_members_as_percent_of_their_mean_size": 36.8}, "RPBE against r²SCAN+rVV10": {"on_each_member's_sign": {"agree": 2, "disagree": 0}, "on_each_pair's_order": {"agree": 1, "disagree": 0}, "mean_difference": -1.01, "mean_absolute_difference_as_percent_of_the_mean_size": 38.6, "mean_absolute_difference_in_changes_between_members_as_percent_of_their_mean_size": 21.1}}}]}